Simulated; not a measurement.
{"formula": "Zn(HSO4)2", "space_group": "P2_1/c", "property": "phonon spectrum", "method": {"name": "harmonic phonons by finite displacements in r²SCAN", "program": "The DFT code for the forces and phonopy 4.13 for the interpolation, with our own scripts for the force constants and sums", "known_error": "In our tests of r²SCAN on insulators without moments, the highest optical frequency at Γ, without any longitudinal shift, was typically 1.3% from the measured one (91 crystals) and the entropy at 298 K 1.2% (62), with nine in ten within about 6 and 4%, but one soft polar mode was 30% too low."}, "notes": ["The force constants are from frozen waves at 8 distinct wavevectors, on a superlattice that is at least 9 Å across.", "The LO–TO splitting is from Born charges and ε∞ found by perturbation theory with r²SCAN.", "The optical frequencies at Γ are without the shift of the longitudinal modes.", "The sums over the modes are given whether or not the crystal survives to each temperature, and leave out anharmonicity and thermal expansion.", "An instability between the calculated wavevectors could be missed, as could a weak one to a uniform strain.", "The Debye temperature is that of a Debye spectrum with the same mean frequency, and can lie far from the usual one, which rests on the sound waves.", "The dispersion's lines are in the reciprocal axes of the conventional cell, and run from Γ up to the wave that doubles the primitive cell. A point with * is interpolated, which is least sure for the lowest branches, and can make a real mode imaginary. At ζ = 0 the longitudinal modes have their shift for that direction. On a superlattice under 10 Å across, a low mode with * can be off by half or more, as one was in our test of HfVGe. Here the interpolation may well make the lowest modes too soft.", "Wavevectors q are in the reciprocal axes of the conventional cell.", "The remaining notes are on the crystal's structure and ground state.", "The gap in r²SCAN is typically 20 to 30% too narrow, by our tests."], "caution": "Some of these results are doubtful; see the notes after them.", "values": {"has_imaginary_modes": false, "highest_frequency_cm-1": 3272, "optical_frequencies_at_gamma_cm-1": [57, 61, 91, 93, 96, 104, 120, 121, 125, 134, 137, 144, 147, 156, 164, 165, 168, 184, 195, 205, 219, 230, 234, 238, 254, 284, 287, 398, 409, 417, 424, 425, 428, 429, 446, 560, 560, 560, 567, 568, 570, 573, 577, 600, 606, 610, 615, 637, 640, 645, 665, 888, 899, 900, 919, 1056, 1067, 1073, 1098, 1135, 1157, 1175, 1178, 1183, 1206, 1216, 1229, 1271, 1300, 1317, 1360, 3182, 3185, 3226, 3255], "highest_longitudinal_frequency_at_gamma_cm-1": 3272, "frequencies_at_zone_boundary_cm-1": {"q = (0, 1/2, 0)": [50, 50, 51, 51, 92, 92, 105, 105, 113, 113, 121, 121, 137, 137, 143, 143, 152, 152, 169, 169, 197, 197, 210, 210, 228, 228, 252, 252, 281, 281, 407, 407, 415, 415, 432, 432, 443, 443, 562, 562, 565, 565, 570, 570, 577, 577, 603, 603, 612, 612, 638, 638, 657, 657, 893, 893, 917, 917, 1072, 1072, 1090, 1090, 1144, 1144, 1178, 1178, 1208, 1208, 1240, 1240, 1297, 1297, 1340, 1340, 3205, 3205, 3256, 3256], "q = (1/2, 0, 0)": [50, 64, 87, 87, 97, 98, 100, 110, 113, 117, 122, 128, 133, 144, 151, 153, 172, 174, 181, 184, 185, 195, 196, 204, 206, 238, 241, 254, 273, 291, 404, 408, 417, 418, 424, 432, 438, 445, 554, 561, 562, 568, 569, 571, 572, 580, 595, 606, 617, 619, 637, 645, 660, 673, 891, 895, 911, 917, 1051, 1058, 1080, 1091, 1126, 1155, 1161, 1182, 1215, 1239, 1247, 1253, 1293, 1301, 1338, 1352, 3179, 3188, 3226, 3251], "q = (0, 0, 1/2)": [50, 50, 61, 61, 79, 79, 84, 84, 105, 105, 122, 122, 135, 135, 145, 145, 148, 148, 176, 176, 189, 189, 217, 217, 238, 238, 246, 246, 293, 293, 403, 403, 419, 419, 426, 426, 439, 439, 557, 557, 568, 568, 571, 571, 574, 574, 605, 605, 613, 613, 635, 635, 660, 660, 897, 897, 917, 917, 1060, 1060, 1091, 1091, 1168, 1168, 1176, 1176, 1194, 1194, 1210, 1210, 1291, 1291, 1361, 1361, 3183, 3183, 3239, 3239], "q = (0, 1/2, 1/2)": [55, 55, 64, 64, 79, 79, 106, 106, 114, 114, 119, 119, 137, 137, 148, 148, 164, 164, 165, 165, 193, 193, 194, 194, 231, 231, 255, 255, 272, 272, 410, 410, 414, 414, 432, 432, 442, 442, 560, 560, 567, 567, 571, 571, 575, 575, 602, 602, 613, 613, 639, 639, 658, 658, 896, 896, 916, 916, 1068, 1068, 1088, 1088, 1164, 1164, 1177, 1177, 1198, 1198, 1211, 1211, 1318, 1318, 1340, 1340, 3216, 3216, 3223, 3223], "q = (1/2, 1/2, 1/2)": [56, 56, 86, 86, 87, 87, 103, 103, 104, 104, 135, 135, 142, 142, 154, 154, 168, 168, 179, 179, 198, 198, 201, 201, 233, 233, 242, 242, 272, 272, 407, 407, 409, 409, 434, 434, 443, 443, 560, 560, 567, 567, 570, 570, 576, 576, 606, 606, 608, 608, 655, 655, 664, 664, 904, 904, 904, 904, 1064, 1064, 1071, 1071, 1148, 1148, 1160, 1160, 1219, 1219, 1278, 1278, 1307, 1307, 1324, 1324, 3206, 3206, 3221, 3221], "q = (1/2, 1/2, 0)": [58, 58, 69, 69, 89, 89, 105, 105, 124, 124, 127, 127, 133, 133, 155, 155, 172, 172, 181, 181, 189, 189, 208, 208, 228, 228, 241, 241, 272, 272, 406, 406, 410, 410, 435, 435, 444, 444, 561, 561, 566, 566, 571, 571, 573, 573, 607, 607, 609, 609, 649, 649, 664, 664, 895, 895, 913, 913, 1065, 1065, 1070, 1070, 1154, 1154, 1157, 1157, 1226, 1226, 1252, 1252, 1313, 1313, 1332, 1332, 3204, 3204, 3222, 3222], "q = (1/2, 0, 1/2)": [75, 75, 94, 94, 96, 96, 100, 100, 113, 113, 125, 125, 147, 147, 156, 156, 166, 166, 176, 176, 195, 195, 200, 200, 220, 220, 240, 240, 286, 286, 405, 405, 419, 419, 426, 426, 440, 440, 556, 556, 569, 569, 570, 570, 576, 576, 602, 602, 617, 617, 642, 642, 670, 670, 902, 902, 906, 906, 1055, 1055, 1084, 1084, 1138, 1138, 1174, 1174, 1216, 1216, 1284, 1284, 1287, 1287, 1337, 1337, 3183, 3183, 3240, 3240]}, "dispersion_cm-1": {"(ζ, 0, 0)": {"ζ = 0": [0, 0, 0, 57, 61, 91, 93, 101, 104, 120, 121, 125, 137, 137, 147, 148, 156, 165, 168, 175, 184, 195, 219, 220, 230, 235, 238, 254, 284, 310, 398, 409, 417, 425, 425, 428, 430, 446, 560, 560, 560, 568, 570, 573, 574, 577, 599, 606, 610, 615, 637, 640, 665, 674, 888, 899, 900, 919, 1056, 1067, 1073, 1098, 1139, 1157, 1175, 1178, 1183, 1216, 1229, 1271, 1272, 1300, 1348, 1360, 3182, 3185, 3226, 3272], "ζ = 1/4*": [30, 55, 68, 77, 83, 87, 100, 103, 108, 115, 122, 130, 137, 146, 150, 154, 155, 158, 170, 174, 183, 195, 215, 226, 228, 234, 236, 242, 287, 291, 402, 407, 418, 423, 423, 431, 432, 446, 555, 558, 560, 568, 569, 572, 573, 577, 600, 601, 618, 619, 636, 642, 663, 674, 888, 899, 904, 919, 1057, 1057, 1079, 1096, 1130, 1166, 1171, 1179, 1203, 1207, 1247, 1263, 1278, 1301, 1350, 1351, 3180, 3186, 3226, 3260], "ζ = 1/2": [50, 64, 87, 87, 97, 98, 100, 110, 113, 117, 122, 128, 133, 144, 151, 153, 172, 174, 181, 184, 185, 195, 196, 204, 206, 238, 241, 254, 273, 291, 404, 408, 417, 418, 424, 432, 438, 445, 554, 561, 562, 568, 569, 571, 572, 580, 595, 606, 617, 619, 637, 645, 660, 673, 891, 895, 911, 917, 1051, 1058, 1080, 1091, 1126, 1155, 1161, 1182, 1215, 1239, 1247, 1253, 1293, 1301, 1338, 1352, 3179, 3188, 3226, 3251]}, "(0, ζ, 0)": {"ζ = 0": [0, 0, 0, 57, 61, 91, 93, 96, 105, 120, 124, 134, 137, 137, 144, 147, 156, 164, 165, 168, 195, 200, 205, 219, 230, 234, 239, 275, 284, 287, 398, 409, 417, 424, 425, 429, 436, 446, 560, 560, 561, 567, 570, 573, 576, 577, 599, 606, 610, 617, 640, 641, 645, 665, 888, 900, 912, 919, 1067, 1073, 1081, 1098, 1135, 1157, 1175, 1178, 1205, 1215, 1229, 1257, 1284, 1300, 1317, 1360, 3182, 3226, 3255, 3256], "ζ = 1/4*": [26, 30, 56, 62, 63, 91, 98, 99, 104, 119, 122, 130, 137, 137, 143, 149, 154, 158, 159, 178, 193, 200, 205, 222, 226, 230, 238, 274, 276, 286, 401, 411, 413, 420, 428, 435, 436, 446, 560, 561, 562, 566, 570, 573, 576, 576, 600, 607, 608, 617, 636, 643, 649, 663, 889, 897, 914, 919, 1069, 1073, 1084, 1096, 1137, 1153, 1176, 1178, 1206, 1213, 1232, 1251, 1284, 1311, 1318, 1356, 3189, 3220, 3255, 3256], "ζ = 1/2": [50, 50, 51, 51, 92, 92, 105, 105, 113, 113, 121, 121, 137, 137, 143, 143, 152, 152, 169, 169, 197, 197, 210, 210, 228, 228, 252, 252, 281, 281, 407, 407, 415, 415, 432, 432, 443, 443, 562, 562, 565, 565, 570, 570, 577, 577, 603, 603, 612, 612, 638, 638, 657, 657, 893, 893, 917, 917, 1072, 1072, 1090, 1090, 1144, 1144, 1178, 1178, 1208, 1208, 1240, 1240, 1297, 1297, 1340, 1340, 3205, 3205, 3256, 3256]}, "(0, 0, ζ)": {"ζ = 0": [0, 0, 0, 57, 61, 91, 93, 97, 104, 120, 121, 125, 137, 137, 147, 150, 156, 165, 168, 168, 184, 195, 206, 219, 230, 238, 242, 254, 284, 306, 398, 409, 417, 424, 425, 428, 430, 446, 560, 560, 561, 568, 570, 571, 573, 577, 599, 610, 611, 615, 637, 640, 649, 665, 899, 900, 911, 919, 1056, 1067, 1084, 1098, 1157, 1160, 1175, 1178, 1183, 1206, 1216, 1229, 1271, 1300, 1360, 1362, 3182, 3185, 3226, 3256], "ζ = 1/4*": [27, 32, 44, 62, 67, 81, 90, 97, 104, 112, 120, 129, 134, 136, 139, 153, 154, 157, 166, 174, 186, 198, 205, 226, 228, 240, 243, 252, 286, 302, 400, 407, 418, 422, 425, 429, 432, 445, 556, 559, 565, 568, 570, 573, 573, 576, 601, 608, 612, 614, 636, 636, 654, 664, 898, 898, 913, 918, 1057, 1065, 1086, 1096, 1161, 1166, 1173, 1182, 1182, 1207, 1211, 1218, 1280, 1298, 1360, 1361, 3182, 3184, 3230, 3250], "ζ = 1/2": [50, 50, 61, 61, 79, 79, 84, 84, 105, 105, 122, 122, 135, 135, 145, 145, 148, 148, 176, 176, 189, 189, 217, 217, 238, 238, 246, 246, 293, 293, 403, 403, 419, 419, 426, 426, 439, 439, 557, 557, 568, 568, 571, 571, 574, 574, 605, 605, 613, 613, 635, 635, 660, 660, 897, 897, 917, 917, 1060, 1060, 1091, 1091, 1168, 1168, 1176, 1176, 1194, 1194, 1210, 1210, 1291, 1291, 1361, 1361, 3183, 3183, 3239, 3239]}}, "density_of_states": {"bin_width_cm-1": 200, "percent_of_modes": [28, 10, 21, 10, 5, 11, 10, 0, 0, 0, 0, 0, 0, 0, 0, 2, 4]}, "mean_frequency_cm-1": 683, "mean_frequency_by_element_cm-1": {"Zn": 161, "H": 1618, "S": 685, "O": 513}, "debye_temperature_of_the_mean_frequency_K": 1310, "widest_gap_cm-1": 1815, "branch_groups": [{"branches": 30, "range_cm-1": [0, 315], "kinetic_energy_percent": {"O": 66, "Zn": 20, "S": 13}}, {"branches": 8, "range_cm-1": [398, 447], "kinetic_energy_percent": {"O": 92}}, {"branches": 8, "range_cm-1": [553, 586], "kinetic_energy_percent": {"O": 73, "S": 21}}, {"branches": 4, "range_cm-1": [595, 621], "kinetic_energy_percent": {"O": 65, "H": 17, "S": 17}}, {"branches": 4, "range_cm-1": [634, 676], "kinetic_energy_percent": {"H": 65, "O": 29}}, {"branches": 4, "range_cm-1": [888, 920], "kinetic_energy_percent": {"O": 73, "S": 26}}, {"branches": 4, "range_cm-1": [1051, 1098], "kinetic_energy_percent": {"O": 79, "S": 20}}, {"branches": 12, "range_cm-1": [1126, 1364], "kinetic_energy_percent": {"O": 41, "H": 30, "S": 29}}, {"branches": 4, "range_cm-1": [3179, 3272], "kinetic_energy_percent": {"H": 94}}], "zero_point_energy_meV_per_atom": 127.0, "vibrational_free_energy_meV_per_atom": {"50 K": 127, "100 K": 125, "200 K": 117, "298 K": 103, "600 K": 32, "1000 K": -108}, "vibrational_entropy_J_per_K_mol_atoms": {"50 K": 1.5, "100 K": 4.8, "200 K": 11.0, "298 K": 16.1, "600 K": 28.2, "1000 K": 38.9}, "isochoric_heat_capacity_J_per_K_mol_atoms": {"50 K": 3.1, "100 K": 6.7, "200 K": 11.3, "298 K": 14.5, "600 K": 19.7, "1000 K": 22.2}, "isochoric_specific_heat_at_298_K_J_per_g_K": 0.724, "mean_on_site_force_constant_N_per_m": {"Zn": 131, "H": 230, "S": 1270, "O": 412}, "rms_displacement_along_one_axis_at_298_K_Å": null, "rms_displacement_along_one_axis_at_0_K_Å": null, "rms_displacement_by_axis_at_298_K_Å": null}, "structure": {"cell": {"a": 4.888, "b": 8.324, "c": 8.061, "beta": 117.83}, "sites": [["Zn", "2a", 0, 0, 0], ["H", "4e", 0.4257, 0.018, 0.6481], ["S", "4e", 0.3296, 0.6785, 0.2778], ["O", "4e", 0.0664, 0.6278, 0.3027], ["O", "4e", 0.3029, 0.6522, 0.7208], ["O", "4e", 0.3175, 0.5869, 0.1063], ["O", "4e", 0.3737, 0.1469, 0.0585]], "relaxed_in": "r²SCAN", "starting_structure": "a calculated one from the Materials Project"}, "ground_state": {"method": "r²SCAN", "program": "dft", "energy_above_hull_meV_per_atom": 0, "magnetic_order": "none"}, "notes_on_the_results": {"notes": ["No mode is imaginary at the wavevectors that were calculated. Between them the interpolation dips to 5i cm⁻¹ in a few modes, which is probably its own error.", "The zone's boundary is listed only where a wave doubles the cell. The softest mode there has 56% of its kinetic energy on O, 23% on S and 19% on Zn. O moves furthest.", "The displacements are unsettled and may be far off, and the sums at 50 to 200 K are less sure than the rest, since they rest on the longest waves, which the interpolation makes too soft."]}, "run_times": {"this_property": ["r²SCAN single point, 43 runs (26 atoms, 32 k-points): 17 to 22 s each on 4 vCPUs (AMD EPYC), summing to 14 min.", "r²SCAN single point, 143 runs (52 atoms, 16 k-points): 8 to 19 s each on 16 vCPUs (AMD EPYC), summing to 33 min.", "r²SCAN DFPT permittivity and Born charges with their ground state (26 atoms, 36 k-points, further k-points of its own for the field's response): 11 s on 16 vCPUs (AMD EPYC).", "phonopy, phonon spectrum and thermal properties from given force constants (26 atoms): 9 s on 4 vCPUs (AMD EPYC).", "phonopy, phonon density of states from given force constants (26 atoms): 4 s on 4 vCPUs (AMD EPYC).", "phonopy, phonon dispersion from given force constants (26 atoms): 2 s on 4 vCPUs (AMD EPYC).", "Together these used 9.8 vCPU-hours."]}}